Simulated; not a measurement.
{"formula": "LuCoGe", "space_group": "Pnma", "property": "Bader charges", "method": {"name": "r²SCAN, with Bader's analysis of the density", "program": "our DFT code", "known_error": "In our tests on over 100 crystals, our DFT code's and VASP's mean charges of an element differed by 0.01 e in the median, and by about 0.3 e at most, in perchlorates, where our DFT code's match a calculation with all the electrons."}, "notes": ["A Bader charge is not an oxidation state: in a salt it's usually smaller, and in an alloy it also counts how the atoms share the space.", "Our own script averages the atoms' charges, and gives any maximum of the density on a bond between two like atoms of a non-metal or metalloid to those atoms.", "Electrons between the atoms, as in an electride, count as an atom's unless the density has a maximum there.", "The remaining notes are on the crystal's structure and ground state.", "r²SCAN can give a metal moments that are too large, or that the real one lacks, and can choose the wrong order."], "caution": "The crystal's structure or ground state is in some doubt; see the notes after the results.", "values": {"mean_charges_e": {"Lu": 1.57, "Co": -0.56, "Ge": -1.01}, "mean_basin_volumes_Å3": {"Lu": 14.4, "Co": 15.4, "Ge": 20.3}}, "structure": {"cell": {"a": 6.752, "b": 4.162, "c": 7.116}, "sites": [["Lu", "4c", 0.0108, 0.25, 0.2018], ["Co", "4c", 0.344, 0.25, 0.9377], ["Ge", "4c", 0.2078, 0.25, 0.6038]], "relaxed_in": "r²SCAN", "starting_structure": "a calculated one from the Materials Project"}, "ground_state": {"method": "r²SCAN", "program": "our DFT code", "energy_above_hull_meV_per_atom": 0, "magnetic_order": "antiferromagnetic"}, "notes_on_the_results": {"notes": ["The remaining notes are on the crystal's structure and ground state.", "Learned potentials relaxed some other structures of this formula and put them higher, and DFT didn't calculate them, so one may still be lower.", "In its magnetic order, a distortion strains the crystal by up to 0.4% and shifts atoms by up to 0.01 Å, which is averaged out in the structure that is given."]}, "run_times": {"this_property": ["Our DFT code, r²SCAN single point with Bader charges (24 atoms, 240 k-points, spin-polarised): 3.4 min on 16 vCPUs (AMD EPYC)."]}}